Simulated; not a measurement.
{"formula": "FeCo2Pt3", "space_group": "Cmmm", "property": "orbital make-up of the electronic states", "method": {"name": "r²SCAN, with Löwdin's projections of the states", "program": "our DFT code", "known_error": "In our tests on 61 crystals, our DFT code and VASP agreed within 0.05 eV on a centre and 1 point on a share nine times in ten, but another choice of orbitals often changes a share by 10 to 60% of itself, and typically moves a centre by 0.1 eV, or by 0.3 for an early metal's d and 0.7 for a metal's p."}, "notes": ["Our DFT code projects the states on free atoms' orbitals, made orthogonal by Löwdin's method, and our own script averages over energy, so counts and shares are approximate.", "A shell's centre is the mean energy of the middle 80% of its filled states, over all its element's atoms, and its marks are the means around their 10% and 90% points. Its count includes its share of the bonds, so a formally empty shell has one too.", "Energies are from the Fermi level, and states are counted down to −12 eV. A shell may have gaps between its marks, so its centre is a mean and needn't be a level. Weight in a distant band can pull a mark far out, and the centre too.", "Densities of states are of both spins, and are converged to about 5%, except beside narrow peaks and in dips. Those at the Fermi level are averaged over about 0.1 eV, so beside a steep edge they take in its tail.", "The rest of the states lies in shells that aren't named, such as most elements' outer s, or in no orbital, as between the atoms. Most metals' empty p shells aren't projected on, so their neighbours' counts and shares take in part of that weight.", "These states are calculated without spin–orbit coupling, which would split Pt 5d.", "The remaining notes are on the crystal's structure and ground state.", "r²SCAN puts the magnetic metals Cr, Fe and Co too low in energy beside many of their compounds, so one that has been made can seem unstable, most of all where that element is among its competing phases.", "r²SCAN can give a metal moments that are too large, or that the real one lacks, and can choose the wrong order."], "values": {"filled_shells": {"Fe 3d": {"electrons_per_atom": 6.5, "centre_eV": -3.8, "lower_mark_eV": -6.0, "upper_mark_eV": -1.2}, "Co 3d": {"electrons_per_atom": 7.6, "centre_eV": -2.81, "lower_mark_eV": -5.2, "upper_mark_eV": -0.8}, "Pt 5d": {"electrons_per_atom": 9.0, "centre_eV": -3.85, "lower_mark_eV": -6.2, "upper_mark_eV": -1.4}}, "states_at_the_fermi_level_per_eV_per_atom": 0.55, "mean_states_per_eV_per_atom_in_ranges_from_the_fermi_level": {"−1.5 to 0 eV": 0.98, "−0.3 to 0 eV": 0.54, "0 to 0.3 eV": 0.64, "0 to 1.5 eV": 0.96}, "shares_at_the_fermi_level_percent": {"Co 3d": 43, "Pt 5d": 21, "Fe 3d": 18, "the rest": 17}, "states_at_the_fermi_level_per_eV_per_atom_of_its_element": {"Fe 3d": 0.6, "Co 3d": 0.71, "Pt 5d": 0.23}}, "structure": {"cell": {"a": 3.864, "b": 11.386, "c": 7.427}, "sites": [["Fe", "4i", 0, 0.3445, 0], ["Co", "2a", 0, 0, 0], ["Co", "2d", 0, 0, 0.5], ["Co", "4j", 0, 0.3264, 0.5], ["Pt", "4l", 0, 0.5, 0.26], ["Pt", "8n", 0, 0.1669, 0.2446]], "relaxed_in": "r²SCAN", "starting_structure": "a calculated one from the Alexandria database"}, "ground_state": {"method": "r²SCAN", "program": "our DFT code", "energy_above_hull_meV_per_atom": 20, "magnetic_order": "ferromagnetic"}, "notes_on_the_results": {"notes": ["Within 1.5 eV of the Fermi level the density of states, per eV and atom and averaged over about 0.1 eV, is highest (1.70) at −1.35 eV. Within 1.5 eV of the Fermi level it is lowest (0.50) at −0.10 eV."]}, "run_times": {"this_property": ["Our DFT code, r²SCAN single point with density of states (12 atoms, 500 k-points, 2,916-point k-mesh for the density of states, spin-polarised): 3.8 min on 16 vCPUs (Intel Xeon)."]}}